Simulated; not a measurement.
{"formula": "KAuSe", "space_group": "Cmcm", "property": "point defect", "of": {"defect": "Au vacancy"}, "method": {"name": "r²SCAN+rVV10 supercell at one k-point, searched from several starting structures in PBEsol, corrected for its size, and set against HSE06's band edges", "program": "VASP 6.6.1, with our DFT code for the band edges and the permittivity, and pydefect 0.10.1 for the correction", "known_error": "This sort of defect wasn't checked systematically, but donors' levels deeper than 0.1 eV were 0.4 eV from measured ones on average, and anion vacancies' 0.6 eV, and localised holes were up to 0.8 eV too deep; formation energies were 0.5 eV off for Schottky and Frenkel pairs, nearly all in halides, and a like calculation of neutral oxygen vacancies was 0.8 eV off."}, "notes": ["Charges from +1 to −1 were calculated, in a supercell of 48 atoms whose images lie 12.3 Å apart. There, at one mean-value k-point, away from Γ, VASP relaxed eight defect structures with PBEsol, and then, with r²SCAN+rVV10, the best at each charge that the defect held. A relaxation stops, often at its first step in the second functional, once it is predicted to gain under 4 meV more in the first or 8 meV in the second, and that gain is counted. One that runs out of steps may have up to 50 meV left. The size correction (after Kumagai and Oba) uses a static permittivity of 5.5 to 10.7 by axis.", "The remaining notes are on the crystal's structure and ground state.", "The gap in r²SCAN+rVV10 is typically 20 to 30% too narrow, by our tests.", "With spin–orbit coupling a gap in r²SCAN+rVV10 is usually too narrow, so it needn't be nearer the real one than the gap without."], "caution": "Some of these results are doubtful; see the notes after them.", "structure": {"cell": {"a": 6.413, "b": 8.099, "c": 6.593}, "sites": [["K", "4c", 0, 0.3641, 0.25], ["Au", "4a", 0, 0, 0], ["Se", "4c", 0, 0.7785, 0.25]], "relaxed_in": "r²SCAN+rVV10", "starting_structure": "a measured one from the Crystallography Open Database"}, "values": {"host_band_gap_eV": 2.74, "stable_charges": [1, 0, -1], "transition_levels": [{"charges": "+1/0", "above_valence_band_eV": 0.36, "below_conduction_band_eV": 2.38}, {"charges": "0/-1", "above_valence_band_eV": 0.53, "below_conduction_band_eV": 2.21}], "formation_energy_with_fermi_level_at_valence_band_top_eV": {"+1": 0.47, "0": 0.84, "-1": 1.37}, "formation_energy_with_fermi_level_in_mid_gap_eV": 0.0, "growth_for_these_energies": {"favours_the_defect": "most", "chemical_potentials_from_elements_at_0_K_eV": {"Au": -0.17}, "in_equilibrium_with": ["solid K₃AuSe₂ from the Materials Project", "solid KAuSe₂ from the Materials Project"]}, "opposite_growth": {"chemical_potentials_from_elements_at_0_K_eV": {"Au": 0.0}, "in_equilibrium_with": ["elemental Au"], "adds_to_formation_energy_eV": 0.17}, "unpaired_electrons": {"+1": 0, "0": 1, "-1": 0}}, "ground_state": {"method": "r²SCAN+rVV10", "program": "our DFT code", "energy_above_hull_meV_per_atom": 0, "magnetic_order": "none"}, "notes_on_the_results": {"notes": ["Aligned by the mean electrostatic potential, HSE06's valence-band top lies 0.38 eV below r²SCAN+rVV10's, and its conduction-band bottom 0.18 eV above r²SCAN+rVV10's, whose gap is 2.18 eV with the supercell's settings. These values leave out spin–orbit coupling, which narrows the ground state's gap by 0.12 eV. Unless it is said below, a deep level stays put while those edges move, so its depth changes by that edge's shift.", "At the level (0/−1) the hole is localised on and around one Se (one with 1 Au and 5 K neighbours), though it is at the point of spreading. Its energy is taken from the orbital that it empties, in the distorted cell with that orbital filled, since r²SCAN would spread it out, and moves with the valence-band top from r²SCAN to HSE06. In our tests holes that spread this far over their neighbours came out 0.2 to 0.3 eV too deep in a cell of the usual size.", "At a charge of −1, its 2 nearest Se (at first 2.44 Å away) move about 0.1 Å outwards. At a charge of +1, one Se atom nearby moves 1.2 Å towards the site, and then has 1 Au at 2.41 Å, 1 Se at 2.44 Å and 3 K at 3.33 to 3.36 Å, while one other Se atom moves 1.2 Å towards the site. At a charge of 0 the defect has the localised hole. 33% of its orbital is on one Se, with 20% on one Au and 15% on another Se, up to 4.8 Å away. The first Se's bond to Au, of 2.40 Å, shortens by 0.04 Å, and its 5 bonds to K, of 3.22 to 3.33 Å, lengthen by between 0.07 and 0.16 Å.", "The following capture's numbers are only for information, and aren't settled, since the carrier is loosely trapped, and in GaN such a one's emission came out 0.8 eV too low. At a charge of 0 the defect can capture an electron from the conduction-band bottom, which frees 2.21 eV. The atoms then move, by 2.7 amu^½ Å in mass-weighted distance, and give 0.25 eV to phonons, so the emission peaks at 1.96 eV. Of that relaxation, 0.17 eV is the correction for the cell's size, mostly for the ions' polarisation beyond it. The motion and its forces are only those within the cell. By the forces that set off that motion, the phonons' mean energy is 22 meV, and so the Huang–Rhys factor is 11. That makes the band 0.18 eV wide at half its height in the cold, and 0.28 eV at 300 K. The two states' parabolas cross 3.8 eV up, which is the classical barrier to capture without light. Any error in HSE06's gap passes into these energies.", "With the Fermi level less than 1.37 eV below the conduction-band bottom its energy is below zero, so it would form until it had pushed the Fermi level back.", "The charge 0 is stable by only 0.08 eV, which is within this method's error, so it may not be stable at all. Only the nearest neighbours are listed, so longer bonds may be left out. HSE06 often makes so wide a gap too narrow, by a few tenths of an eV or, in the widest, by over 2 eV, so levels may lie further from one edge or both than is given, and one just inside the true gap may be missed. The edges' error also passes into the formation energies of charged states, and of those with a shallow or localised carrier."]}, "run_times": {"this_property": ["Our DFT code, r²SCAN single point, 2 runs (6 atoms): 7 s (60 k-points) and 9 s (216 k-points) on 4 vCPUs (AMD EPYC).", "Our DFT code, r²SCAN single point with band energies, 3 runs (6 atoms, 60 k-points): from 7 s (bands at 16 k-points) to 11 s (bands at 76 k-points) on 4 vCPUs (AMD EPYC), summing to 26 s.", "Our DFT code, HSE06 single point with band energies (6 atoms, 64 k-points, bands at 3 k-points): 45 s on 16 vCPUs (AMD EPYC).", "Our DFT code, r²SCAN single point with band energies (6 atoms, 180 k-points, bands at 4 k-points): 11 s on 4 vCPUs (AMD EPYC).", "Our DFT code, r²SCAN DFPT Γ-point phonons, permittivity and Born charges with their ground state (6 atoms, 108 k-points, further k-points of its own for the field's response): 31 s on 16 vCPUs (AMD EPYC).", "pydefect, finite-size charge corrections, 10 runs: 2 to 3 s each on 4 vCPUs (Intel Xeon), summing to 21 s.", "Its runs, timed or not, include those on the perfect crystal, and any on an element, but not those behind its hull of competing phases."]}}